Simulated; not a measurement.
{"formula": "Rh4IrPd", "space_group": "P4/mmm", "property": "Bader charges", "method": {"name": "r²SCAN, with Bader's analysis of the density", "program": "our DFT code", "known_error": "In our tests on over 100 crystals, our DFT code's and VASP's mean charges of an element differed by 0.01 e in the median, and by about 0.3 e at most, in perchlorates, where our DFT code's match a calculation with all the electrons."}, "notes": ["Sites are numbered by element in the order of the structure's list, and are given only where an element's atoms differ by 0.05 e or more.", "A Bader charge is not an oxidation state: in a salt it's usually smaller, and in an alloy it also counts how the atoms share the space.", "Our own script averages the atoms' charges, and gives any maximum of the density on a bond between two like atoms of a non-metal or metalloid to those atoms.", "Electrons between the atoms, as in an electride, count as an atom's unless the density has a maximum there.", "The values leave out spin–orbit coupling."], "values": {"mean_charges_e": {"Rh": 0.04, "Ir": -0.1, "Pd": -0.07}, "charges_of_unlike_sites_e": {"Rh1": 0.01, "Rh2": 0.07}, "mean_basin_volumes_Å3": {"Rh": 13.7, "Ir": 14.8, "Pd": 14.3}}, "structure": {"cell": {"a": 2.702, "c": 11.499}, "sites": [["Rh", "2g", 0, 0, 0.3284], ["Rh", "2h", 0.5, 0.5, 0.1653], ["Ir", "1a", 0, 0, 0], ["Pd", "1d", 0.5, 0.5, 0.5]], "relaxed_in": "r²SCAN", "starting_structure": "a calculated one from the Alexandria database"}, "ground_state": {"method": "r²SCAN", "program": "our DFT code", "energy_above_hull_meV_per_atom": 46, "magnetic_order": "none"}, "run_times": {"this_property": ["Our DFT code, r²SCAN single point with Bader charges (6 atoms, 972 k-points): 14 s on 4 vCPUs (AMD EPYC)."]}}